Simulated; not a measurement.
{"formula": "LaZnCl5", "space_group": "C2/c", "property": "orbital make-up of the electronic states", "method": {"name": "r²SCAN+rVV10, with Löwdin's projections of the states", "program": "our DFT code", "known_error": "In our tests on 61 crystals, our DFT code and VASP agreed within 0.05 eV on a centre and 1 point on a share nine times in ten, but another choice of orbitals often changes a share by 10 to 60% of itself, and typically moves a centre by 0.1 eV, or by 0.3 for an early metal's d and 0.7 for a metal's p."}, "notes": ["Our DFT code projects the states on free atoms' orbitals, made orthogonal by Löwdin's method, and our own script averages over energy, so counts and shares are approximate.", "A shell's centre is the mean energy of the middle 80% of its filled states, over all its element's atoms, and its marks are the means around their 10% and 90% points. Its count includes its share of the bonds, so a formally empty shell has one too.", "In our tests against measurement (in arXiv:1505.05245 and arXiv:2007.11150), r²SCAN put the d states of Zn and Cd 1.6 to 3.2 eV too high.", "The shares of the highest filled and the lowest empty state are means over any states that are degenerate with them. Those within 0.3 eV can differ, since a flatter band nearby can outweigh that state.", "The rest of the states lies in shells that aren't named, such as most elements' outer s, or in no orbital, as between the atoms. Most metals' empty p shells aren't projected on, so their neighbours' counts and shares take in part of that weight.", "The d shell of La is wide enough to take in part of the neighbours' states, so its weight in the filled states can be too high.", "The f shell of La is empty in the free atom, so its count is mixed in from other states, and its weight in the filled states depends much on the projection.", "r²SCAN puts the empty f levels of La too low, so their share of the lowest empty states can be too high.", "The remaining notes are on the crystal's structure and ground state.", "The gap of a halide in r²SCAN+rVV10 is typically 25 to 35% too narrow, by our tests."], "structure": {"cell": {"a": 10.537, "b": 9.086, "c": 10.347, "beta": 118.62}, "sites": [["La", "4c", 0.25, 0.25, 0], ["Zn", "4e", 0, 0.1687, 0.25], ["Cl", "4e", 0, 0.6666, 0.25], ["Cl", "8f", 0.1234, 0.3201, 0.175], ["Cl", "8f", 0.155, 0.0429, 0.4536]], "relaxed_in": "r²SCAN+rVV10", "starting_structure": "a calculated one from the Alexandria database"}, "values": {"filled_shells": {"La 5d": {"electrons_per_atom": 1.5, "centre_eV": null, "lower_mark_eV": null, "upper_mark_eV": -0.7}, "La 4f": {"electrons_per_atom": 0.2, "centre_eV": -0.73, "lower_mark_eV": -1.8, "upper_mark_eV": -0.2}, "Zn 3d": {"electrons_per_atom": 10.0, "centre_eV": -4.67, "lower_mark_eV": -4.8, "upper_mark_eV": -3.3}, "Cl 3p": {"electrons_per_atom": 5.5, "centre_eV": -1.04, "lower_mark_eV": -2.8, "upper_mark_eV": -0.2}}, "shares_within_0.3_eV_of_the_valence_band_top_percent": {"Cl 3p": 95, "Zn 3d": 3, "La 4f": 1, "La 5d": 1, "the rest": 1}, "shares_within_0.3_eV_of_the_conduction_band_bottom_percent": {"La 4f": 95, "La 5d": 2, "Cl 3p": 1, "the rest": 2}, "shares_of_the_highest_filled_state_percent": {"Cl 3p": 98, "Zn 3d": 1}, "shares_of_the_lowest_empty_state_percent": {"La 4f": 88, "La 5d": 4, "Cl 3p": 1, "the rest": 7}}, "ground_state": {"method": "r²SCAN+rVV10", "program": "our DFT code", "energy_above_hull_meV_per_atom": 126, "magnetic_order": "none"}, "notes_on_the_results": {"notes": ["Part of La 5d lies far down, among the s bands, which pull its lower mark down to −13.4 eV, and can pull its centre too, which comes out at −3.24 eV, so neither is given as a value.", "Energies are from the valence-band top, and states are counted down to −12 eV, or −17 for La 5d, Zn 3d and Cl 3p. A shell may have gaps between its marks, so its centre is a mean and needn't be a level. Weight in a distant band can pull a mark far out, and the centre too."]}, "run_times": {"this_property": ["Our DFT code, r²SCAN+rVV10 single point with density of states (14 atoms, 4×4×4 k-mesh, 9×9×9 k-mesh for the density of states): 86 s on 16 vCPUs (Intel Xeon)."]}}